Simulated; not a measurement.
{"formula": "NaCeSiS4", "space_group": "P2_1/m", "property": "magnetic ordering temperature, exchange couplings and magnons", "method": {"name": "r²SCAN fit to collinear orders' energies, with a classical Monte Carlo", "program": "The DFT code and UppASD 6.0.2", "known_error": "Our tests had too few crystals with such spins to give its error."}, "notes": ["These values belong to the calculated collinear order, which may well not be the real one, and another order would have others.", "The couplings are from the energies of collinear orders, with the relaxed crystal held. 17 runs were made, in cells of up to 28 atoms. The k-meshes have 32 to 60 points.", "The Curie–Weiss temperature is much rougher than an ordering temperature, and can have the wrong sign where couplings compete.", "With the same couplings, quantum spins S would have mean-field and Curie–Weiss temperatures (S + 1)/S times as large as these classical ones.", "The remaining notes are on the crystal's structure and ground state.", "r²SCAN leaves the 4f electron of trivalent Ce at the Fermi level, which can make an insulator a metal. A partly filled 4f shell has several states in r²SCAN, and a calculation can end in one that is up to 0.1 eV per atom above the lowest.", "r²SCAN can choose the wrong magnetic order, or give one to a crystal that really has none."], "caution": "Some of these results are doubtful; see the notes after them.", "structure": {"cell": {"a": 6.543, "b": 6.549, "c": 8.018, "beta": 105.44}, "sites": [["Na", "2e", 0.2527, 0.25, 0.0589], ["Ce", "2e", 0.2317, 0.25, 0.5559], ["Si", "2e", 0.7737, 0.25, 0.6985], ["S", "2e", 0.5704, 0.25, 0.8606], ["S", "2e", 0.6061, 0.25, 0.4305], ["S", "4f", 0.0139, 0.001, 0.2563]], "relaxed_in": "r²SCAN", "starting_structure": "a calculated one from the Alexandria database"}, "values": {"neel_temperature_K": null}, "ground_state": {"method": "r²SCAN", "program": "dft", "energy_above_hull_meV_per_atom": 0, "magnetic_order": "antiferromagnetic"}, "notes_on_the_results": {"notes": ["Those differ slightly, which adds to the error of any difference between the runs, and can by itself fail a check.", "Because of the f moments of Ce, none of the figures below is given as a value.", "They are fitted to E = −Σ J e·e over pairs of unit vectors, so a positive J favours parallel spins. There are 7 couplings, out to 8.9 Å, which take in those of longer bonds. Of the couplings, 5 are too small to tell from none, and taken as none. The fit misses the energies by 0.05 meV per spin, where those energies span 2.4 meV per spin. So large a misfit could hide weak couplings that matter, so the results are rough. The spins are Ce 1.0 μB, by the orders' net moments. Spin–orbit coupling is left out, and the functional describes the f moments of Ce badly, so what follows may be far from the truth.", "The chief couplings in meV, each with the first atom's number of such neighbours and how their spins lie: Ce–Ce +0.53 (2 at 4.39 Å, half opposed), −0.91 (2 at 6.55 Å, opposed).", "All of one atom's couplings add up to: Ce +1.82 meV. In such a sum each counts as positive where it favours this order. In the model, parallel spins lie 1.3 meV per spin above this order, with the structure held.", "Cooled in UppASD, the model ends in a spiral or canted state, 0.04 meV per spin below this order. That gain is 4.0% of the cooled state's energy. In that state the Ce–Ce pairs at 4.39 Å that are opposed in this order have a mean cosine of +0.14, and the Ce–Ce pairs at 4.39 Å that are parallel in this order have a mean cosine of +0.14. The gain is under twice what the fit misses its own energies by, so it doesn't show which state is really lower.", "In a classical Monte Carlo (UppASD) the cooled state orders at 0.30 K, against 7.2 K in mean field. That state isn't the collinear order that was calculated. Its couplings of over a twentieth of the strongest join the spins only into chains. The Monte Carlo's figure then rests on what little holds the order together, and on the shape of the sample that was simulated, so it isn't given as a value. Whether and where the real crystal orders would also depend on quantum fluctuations and on the anisotropy, which is left out. The Curie–Weiss temperature is −3.0 K for these classical spins.", "The remaining notes are on the crystal's structure and ground state.", "Beside the open 4f shell of trivalent Ce, the gap in r²SCAN usually opens at the 4f levels, and one of this size was typically a third of HSE06's in our tests."]}, "run_times": {"this_property": ["r²SCAN single point, 3 runs (28 atoms, 36 k-points, spin-polarised): 45 to 64 s each on 16 vCPUs (Intel Xeon), summing to 2.8 min.", "r²SCAN single point, 14 runs (spin-polarised): from 19 s (14 atoms, 60 k-points) to 2.6 min (28 atoms, 36 k-points) on 16 vCPUs, summing to 19 min.", "UppASD, classical Heisenberg Monte Carlo temperature scan with the model's ground state (4 spins and 8 couplings per cell, supercells of some thousands of spins): 57 s on 16 vCPUs (AMD EPYC).", "Together these used 6.0 vCPU-hours."]}}